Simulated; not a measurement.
{"property": "hyperfine couplings of a paramagnetic defect, as ESR and ENDOR would see them", "host": "hafnon, HfSiO₄", "formula": "HfSiO4", "defect": "a vacancy of Si", "symbol": "v_Si", "charge": -1, "spin_S": "1/2", "method": "Every coupling is calculated by DFT, and not measured, in the plane-wave PAW program VASP 6.6.1 (a patched build), with the tensors as in Szász, Hornos, Marsman and Gali (Phys. Rev. B 88, 075202). Each is under its method's name: the screened hybrid HSE06; DD-PBE0, an unscreened hybrid with a share of 1/ε∞ = 0.269 of exact exchange (with ε∞ from r²SCAN in our DFT code); the meta-GGA r²SCAN; or the GGA PBEsol. With less exact exchange a trapped carrier tends to spread further. The cell has 180 sites, on r²SCAN's lattice from our DFT code, with the Γ point alone, a cutoff of 400 eV and the PAW files Hf_sv, O and Si_GW. The starting structure and the spin came from an earlier search over sites, shapes and spins, in r²SCAN and HSE06 in our DFT code. HSE06 relaxed it at that spin, aiming at forces under 0.05 eV/Å. Each method was then made self-consistent at that one structure and spin, from HSE06's orbitals. The contact term includes VASP's perturbative term for the core's polarisation at O, which VASP finds with a GGA's potential in every method. It leaves out the frozen core's polarisation at Hf and Si. No quadrupole coupling is given for Hf, as the field gradient there depends too much on the PAW file or on spin–orbit coupling. The calculation is scalar-relativistic, with no spin–orbit coupling, and so has no g shift and no orbital term. It has no vibrations either. Nuclear spins, moments and abundances are from EasySpin's table, after Stone (IAEA INDC(NDS)-0658 and 0650).", "lab_check": "For nuclei other than transition-metal guests' own, the method passed its check against 73 measured couplings of 45 centres: HSE06's median error in a coupling's size was 7%, with 65 within 30%. DD-PBE0's was 7%, r²SCAN's 10% and PBEsol's 19%. HSE06's median error in 16 measured quadrupole couplings' sizes was 8%, and 58 of 71 centres had the point group of their source's model. Signs weren't checked, and many of the measured values were read from abstracts or from others' tables. Another 8 measured centres have no finished calculation.", "known_error": "In tests in HSE06 on a few centres, the largest coupling of the atom with the most spin changed by up to 7% in a cell twice as large (5 centres, in SiC, AlN, Si₃N₄ and HfO₂), by up to 3% with a higher cutoff and finer grids (9 centres), and by under 1% when relaxed further (10). In the first two of those tests, weaker couplings changed by up to 11% and 6%. All of those were at the Γ point. For five more centres in smaller cells of InGaZnO₄, In₂O₃ and ZnO, three of them at a mean-value point, the higher cutoff and finer grids changed none by over 4%. In narrower gaps the spin reaches further, and the errors are larger: for Se⁺ in Si, in PBEsol, 512 sites on a mesh changed the nearest Si's coupling by about 20%, and a weaker one by over a factor of two. Each PAW file was tested on a few small radicals or free ions, against all-electron X2C in PySCF in the same functional, with the coupling's operator by our own code. Each isotope below has VASP's error in a for the worst test with s-like spin, and for the worst with pure p or d spin, whose a comes from polarisation alone, where there was such a test. Those errors are percentages of the all-electron HSE06 value, and a positive one lies on the side away from zero. With p or d spin, much of r²SCAN's and PBEsol's difference from HSE06 in a is this error in the core's treatment, so b and the atoms' spins compare the functionals more fairly. The field gradients weren't tested in that way. Quadrupole couplings of B, Zn, Ga, Ge and In may be somewhat off. Searching 61 defects again, with three times the random moves, found a lower state at 7 of their 183 stable charges (4%).", "definitions": "Couplings are for H = S·A·I, with the state's whole spin S, and include the sign of the isotope's magnetic moment. The isotropic part a is the contact term. The axial part b is half of the dipolar principal value of largest size, so an axial tensor has a + 2b along its axis and a − b across it. At g = 2, 28.0 MHz splits a line by 1 mT. Vzz is the electric field gradient's principal value of largest size, and η is |Vxx − Vyy|/|Vzz|. In the methods other than HSE06, b and Vzz are from the principal values whose axes lie nearest to HSE06's. An atom's spin is the net spin, in electrons, of all the space that is nearer to it than to any other atom, so a vacancy's is shared among its neighbours. The parts by angular momentum are those within its PAW sphere, which misses much of a diffuse orbital and can take in some of a neighbour's. Places are in Å from the defect's middle. They and the axes are in the Cartesian frame of the primitive cell below. A small v is a vacancy.", "structure_in_HSE06": {"in_words": "One O lies between the sites, with 1 O at 1.31 Å. A 4-fold site of Si is empty, 1.13 Å from the O. A 3-fold site of O is empty, 1.36 Å from the O. The two empty sites are 1.62 Å apart. A host's atom between the sites, with an empty site beside it, has sometimes just swung aside, with its bonds whole.", "atoms_as_element_x_y_z_spin": ["O 0.55 0.10 -0.30 0.67", "O 0.97 -0.43 -1.43 0.26", "O -0.29 -1.89 0.93 0.03", "O -1.57 -0.67 -1.65 0.00", "Hf -0.27 2.79 1.08 0.00", "O -0.27 1.39 2.81 0.00", "Hf -0.27 -0.85 2.59 0.00", "O 3.13 0.57 0.02 0.00", "O 0.94 2.68 -0.78 0.02", "O -1.46 2.60 -0.75 0.00", "O -2.34 -0.60 2.19 0.00", "O 1.80 -0.60 2.20 0.00", "Hf -0.42 -0.64 -3.25 0.00", "Si 2.99 -0.64 1.10 0.00"]}, "spin_on_all_atoms_by_element": {"HSE06": {"Hf": 0.0, "O": 1.0, "Si": 0.0}, "DD-PBE0": {"Hf": 0.0, "O": 1.0, "Si": 0.0}, "r²SCAN": {"Hf": 0.0, "O": 1.0, "Si": 0.0}, "PBEsol": {"Hf": 0.01, "O": 0.99, "Si": 0.0}}, "isotopes": {"¹⁷O": {"I": "5/2", "γ/2π_MHz/T": -5.774, "Q_barn": -0.0256, "natural_abundance_percent": 0.038, "tests_on_radicals": {"with s-like spin": {"all_electron_a_in_HSE06_MHz": -275, "VASP's_error_percent": {"HSE06": 3, "r²SCAN": 15, "PBEsol": 6}}, "with pure p spin": {"all_electron_a_in_HSE06_MHz": -58.8, "VASP's_error_percent": {"HSE06": 5, "r²SCAN": 69, "PBEsol": 19}}, "VASP's_error_in_b_in_HSE06_percent": 2}}, "¹⁷⁷Hf": {"I": "7/2", "γ/2π_MHz/T": 1.728, "Q_barn": 3.37, "natural_abundance_percent": 18.6, "tests_on_radicals": {"with pure d spin": "none", "with s-like spin": {"all_electron_a_in_HSE06_MHz": 511, "VASP's_error_percent": {"HSE06": 10, "r²SCAN": 10, "PBEsol": 12}}, "VASP's_error_in_b_in_HSE06_percent": -7}}, "²⁹Si": {"I": "1/2", "γ/2π_MHz/T": -8.465, "natural_abundance_percent": 4.6832, "tests_on_radicals": {"with s-like spin": {"all_electron_a_in_HSE06_MHz": -416, "VASP's_error_percent": {"HSE06": 1, "r²SCAN": -5, "PBEsol": 2}}, "with pure p spin": {"all_electron_a_in_HSE06_MHz": -145, "VASP's_error_percent": {"HSE06": 3, "r²SCAN": -15, "PBEsol": 8}}, "VASP's_error_in_b_in_HSE06_percent": -1}}}, "about_the_shells": "No symmetry was imposed on the runs. The approximate point group has those of the crystal's operations that keep the nearby atoms within 0.07 Å (0.2 Å in a flexible network, if its bonds match), and the main spins and their couplings within 15%, in HSE06 or on a mesh if one was run. Spins and tensors are averaged over it, since the supercell and its k-point often have less symmetry than the defect. Where they split like nuclei by more than that, the group found is too low. A shell is the nuclei of one element that lie about as far from the defect's middle and whose principal values match within about 5% of the largest, by symmetry or by chance. Its values are their mean, and its place, neighbours and axis are those of one of them. Only the defect's own atoms, those with the most spin and the most strongly coupled are given, and none that lies nearly as close to the defect's image in the next cell. The values are for one frozen structure, whose spin can be gathered on fewer atoms than ESR finds. A real centre that hops or tunnels between like distortions shows their average, and one on another of the host's sites may differ.", "approximate_point_group": "C1", "shells": [{"nucleus": "¹⁷O", "count": 1, "role": "the defect's own and the one with the most spin in HSE06", "place_Å": "0.55 0.10 -0.30", "neighbours": "1 O at 1.31 Å", "spin_on_each_atom": {"HSE06": 0.674, "DD-PBE0": 0.68, "r²SCAN": 0.651, "PBEsol": 0.601}, "spin_in_its_sphere_in_HSE06": {"s": 0.012, "p": 0.57}, "isotropic_a_MHz": {"HSE06": -60.2, "DD-PBE0": -62.1, "r²SCAN": -98.2, "PBEsol": -31.7}, "core's_part_of_a_in_HSE06_MHz": 97.4, "axial_b_MHz": {"HSE06": -117, "DD-PBE0": -118, "r²SCAN": -114, "PBEsol": -102}, "principal_values_in_HSE06_MHz": [-294, 57.5, 55.7], "axis_of_b_in_HSE06": "0.32 0.89 -0.33", "quadrupole_coupling_eQVzz/h_MHz": {"HSE06": 19.1, "DD-PBE0": 19.2, "r²SCAN": 18.7, "PBEsol": 17.6}, "η_in_HSE06": 0.56}, {"nucleus": "¹⁷O", "count": 1, "place_Å": "0.97 -0.43 -1.43", "from_the_nearest_atom_with_the_most_spin_Å": 1.31, "neighbours": "1 O at 1.31 Å and 2 Hf at 2.17 to 2.30 Å", "spin_on_each_atom": {"HSE06": 0.262, "DD-PBE0": 0.259, "r²SCAN": 0.266, "PBEsol": 0.282}, "spin_in_its_sphere_in_HSE06": {"s": 0.005, "p": 0.207}, "isotropic_a_MHz": {"HSE06": -26.6, "DD-PBE0": -27.5, "r²SCAN": -39.0, "PBEsol": -11.0}, "core's_part_of_a_in_HSE06_MHz": 38.0, "axial_b_MHz": {"HSE06": -48.0, "DD-PBE0": -47.7, "r²SCAN": -47.6, "PBEsol": -48.1}, "principal_values_in_HSE06_MHz": [-123, 23.5, 19.4], "axis_of_b_in_HSE06": "0.26 0.90 -0.34", "quadrupole_coupling_eQVzz/h_MHz": {"HSE06": -14.0, "DD-PBE0": -14.0, "r²SCAN": -13.9, "PBEsol": -12.8}, "η_in_HSE06": 0.36}, {"nucleus": "¹⁷O", "count": 1, "place_Å": "-0.29 -1.89 0.93", "from_the_nearest_atom_with_the_most_spin_Å": 2.49, "neighbours": "2 Hf at 1.95 to 1.96 Å", "spin_on_each_atom": {"HSE06": 0.032, "DD-PBE0": 0.031, "r²SCAN": 0.042, "PBEsol": 0.052}, "spin_in_its_sphere_in_HSE06": {"s": 0.002, "p": 0.028}, "isotropic_a_MHz": {"HSE06": -19.0, "DD-PBE0": -18.9, "r²SCAN": -23.3, "PBEsol": -20.9}, "core's_part_of_a_in_HSE06_MHz": 4.41, "axial_b_MHz": {"HSE06": -5.79, "DD-PBE0": -5.65, "r²SCAN": -7.29, "PBEsol": -8.26}, "principal_values_in_HSE06_MHz": [-30.6, -13.3, -13.1], "axis_of_b_in_HSE06": "0.29 0.78 -0.55", "quadrupole_coupling_eQVzz/h_MHz": {"HSE06": -0.78, "DD-PBE0": -0.79, "r²SCAN": -0.65, "PBEsol": -0.52}, "η_in_HSE06": 1.0}, {"nucleus": "¹⁷O", "count": 1, "place_Å": "0.94 2.68 -0.78", "from_the_nearest_atom_with_the_most_spin_Å": 2.65, "neighbours": "1 Si at 1.63 Å and 2 Hf at 2.14 to 2.22 Å", "spin_on_each_atom": {"HSE06": 0.017, "DD-PBE0": 0.016, "r²SCAN": 0.02, "PBEsol": 0.024}, "spin_in_its_sphere_in_HSE06": {"s": 0.001, "p": 0.014}, "isotropic_a_MHz": {"HSE06": -6.96, "DD-PBE0": -6.96, "r²SCAN": -8.59, "PBEsol": -7.35}, "core's_part_of_a_in_HSE06_MHz": 2.35, "axial_b_MHz": {"HSE06": -3.28, "DD-PBE0": -3.24, "r²SCAN": -3.85, "PBEsol": -4.06}, "principal_values_in_HSE06_MHz": [-13.5, -3.75, -3.61], "axis_of_b_in_HSE06": "0.11 0.97 -0.20", "quadrupole_coupling_eQVzz/h_MHz": {"HSE06": -2.58, "DD-PBE0": -2.59, "r²SCAN": -2.38, "PBEsol": -2.3}, "η_in_HSE06": 0.96}, {"nucleus": "¹⁷⁷Hf", "count": 1, "place_Å": "-0.29 -3.83 1.13", "from_the_nearest_atom_with_the_most_spin_Å": 4.26, "neighbours": "8 O at 1.95 to 2.36 Å", "spin_on_each_atom": {"HSE06": 0.002, "DD-PBE0": 0.002, "r²SCAN": 0.003, "PBEsol": 0.004}, "spin_in_its_sphere_in_HSE06": {"d": 0.002}, "isotropic_a_MHz": {"HSE06": 6.57, "DD-PBE0": 6.45, "r²SCAN": 8.12, "PBEsol": 9.62}, "axial_b_MHz": {"HSE06": 0.59, "DD-PBE0": 0.57, "r²SCAN": 0.72, "PBEsol": 0.93}, "principal_values_in_HSE06_MHz": [7.75, 6.02, 5.94], "axis_of_b_in_HSE06": "-0.13 0.99 0.03"}, {"nucleus": "¹⁷⁷Hf", "count": 1, "place_Å": "-0.42 -0.64 -3.25", "from_the_nearest_atom_with_the_most_spin_Å": 3.2, "neighbours": "8 O at 1.97 to 2.40 Å", "spin_on_each_atom": {"HSE06": -0.002, "DD-PBE0": -0.001, "r²SCAN": -0.002, "PBEsol": -0.001}, "spin_in_its_sphere_in_HSE06": {"d": -0.002}, "isotropic_a_MHz": {"HSE06": -5.29, "DD-PBE0": -5.29, "r²SCAN": -6.19, "PBEsol": -5.51}, "axial_b_MHz": {"HSE06": -0.21, "DD-PBE0": -0.22, "r²SCAN": -0.23, "PBEsol": -0.21}, "principal_values_in_HSE06_MHz": [-5.72, -5.14, -5.01], "axis_of_b_in_HSE06": "0.66 0.10 0.74"}, {"nucleus": "¹⁷⁷Hf", "count": 1, "place_Å": "3.08 -0.66 -1.88", "from_the_nearest_atom_with_the_most_spin_Å": 3.08, "neighbours": "8 O at 2.08 to 2.26 Å", "spin_on_each_atom": {"HSE06": 0.003, "DD-PBE0": 0.003, "r²SCAN": 0.004, "PBEsol": 0.006}, "spin_in_its_sphere_in_HSE06": {"d": 0.003}, "isotropic_a_MHz": {"HSE06": -4.6, "DD-PBE0": -4.61, "r²SCAN": -5.81, "PBEsol": -4.54}, "axial_b_MHz": {"HSE06": 0.53, "DD-PBE0": 0.53, "r²SCAN": 0.52, "PBEsol": 0.62}, "principal_values_in_HSE06_MHz": [-5.37, -4.9, -3.54], "axis_of_b_in_HSE06": "-0.48 0.88 0.05"}, {"nucleus": "²⁹Si", "count": 1, "place_Å": "2.99 -0.64 1.10", "from_the_nearest_atom_with_the_most_spin_Å": 2.91, "neighbours": "4 O at 1.63 Å", "spin_on_each_atom": {"HSE06": 0.0, "DD-PBE0": 0.0, "r²SCAN": 0.0, "PBEsol": 0.0}, "isotropic_a_MHz": {"HSE06": -0.17, "DD-PBE0": -0.16, "r²SCAN": -0.14, "PBEsol": -0.18}, "axial_b_MHz": {"HSE06": -0.5, "DD-PBE0": -0.51, "r²SCAN": -0.49, "PBEsol": -0.46}, "principal_values_in_HSE06_MHz": [-1.18, 0.34, 0.31], "axis_of_b_in_HSE06": "0.82 -0.22 0.53"}], "agreement_between_methods": {"about": "Each is against HSE06. The overlap is 1 − Σ|s − s′|/Σ(|s| + |s′|) over all atoms, and is 1 where their spins are the same. The counts and the mean are over the shells above that have a principal value of 5 MHz or more in HSE06, and the mean is of the changes' sizes, in the principal value whose axis lies nearest to that of HSE06's largest. DD-PBE0 has nearly HSE06's share of exact exchange in this host, so their agreement is little test.", "DD-PBE0": {"overlap_of_the_atoms'_spins": 0.99, "shells_with_the_same_sign_of_a": "7 of 7", "same_strongest_shell": true, "mean_change_in_the_largest_principal_value_percent": 1}, "r²SCAN": {"overlap_of_the_atoms'_spins": 0.98, "shells_with_the_same_sign_of_a": "7 of 7", "same_strongest_shell": true, "mean_change_in_the_largest_principal_value_percent": 18}, "PBEsol": {"overlap_of_the_atoms'_spins": 0.93, "shells_with_the_same_sign_of_a": "7 of 7", "same_strongest_shell": true, "mean_change_in_the_largest_principal_value_percent": 18}}, "host_crystal": {"space_group": "I4_1/amd", "primitive_cell_Å": ["3.2906 3.2906 2.9854", "-3.2906 -3.2906 2.9854", "3.2906 -3.2906 -2.9854"], "supercell_matrix": [[3, 1, 1], [-1, 0, 2], [-2, -3, -2]], "nearest_image_Å": 13.7}, "run_times": ["a rough start in PBEsol or PBEsol+U, an HSE06 relaxation, and the couplings in HSE06 and then in the three other methods, in VASP (179 atoms): 13,999 s on 16 vCPUs (AMD EPYC)."]}